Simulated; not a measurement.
{"formula": "ScCd", "space_group": "Pm-3m", "property": "surface energy and work function", "of": {"face": "(1 0 0)", "terminations": ["Sc, with Cd at 1.76 Å beneath it as cut", "Cd, with Sc at 1.76 Å beneath it as cut"]}, "method": {"name": "r²SCAN on a slab", "program": "dft", "known_error": "In our r²SCAN tests, work functions were 0.2 eV too low on average and up to 0.7 (37 faces of 16 crystals), and five elements' mean surface energies within 21% of measurement; compounds' are untested."}, "notes": ["The surface stress is rough: in our test on one face of a metal, it went from 0.8 to 1.9 N/m with the mesh and the thickness.", "The cut breaks 32.2 Sc–Cd (3.05 Å), 8.1 Cd–Cd (3.52 Å) and 8.1 Sc–Sc (3.52 Å) bonds per nm², for the two new faces together.", "The slab's two sides differ, so its energy and stress are their means, and any pair of numbers is in the order of the terminations.", "The slab is bare and stoichiometric. A learned potential (PET-OMat) chose its cut and starting positions, from which r²SCAN relaxed it, with its middle held. A reconstruction may have been missed, and no other thickness was tried."], "values": {"mean_surface_energy_J_per_m2": 1.39, "work_function_eV": [3.17, 4.03], "mean_tensile_surface_stress_averaged_over_directions_N_per_m": 1.4, "outer_atoms_move_out_from_slab_middle_A": [{"Sc": -0.1}, {"Cd": 0.02}]}, "structure": {"cell": {"a": 3.522}, "sites": [["Sc", "1a", 0, 0, 0], ["Cd", "1b", 0.5, 0.5, 0.5]], "relaxed_in": "r²SCAN", "starting_structure": "a calculated one from the Materials Project", "slab": {"atoms": 8, "thickness_A": 14.1, "surface_cell": {"a": 3.52, "b": 3.52, "gamma": 90.0}}}, "ground_state": {"method": "r²SCAN", "program": "dft", "energy_above_hull_meV_per_atom": 0, "magnetic_order": "none"}, "run_times": {"this_property": ["The learned potential PET-OMat, first guess at the structure, which DFT may not use (2 atoms): 10 s on 4 vCPUs (AMD EPYC).", "The learned potential PET-OMat, screening and relaxations of candidate slabs, 3 runs (at most 112 atoms): from 17 s (1 face) to 46 s (7 faces) on 16 vCPUs (AMD EPYC), summing to 84 s.", "r²SCAN relaxation in a fixed cell, 3 runs (cell with vacuum): from 15 s (16 atoms, 64 k-points, 4 steps) to 41 s (32 atoms, 40 k-points, 5 steps) on 16 vCPUs, summing to 72 s.", "r²SCAN relaxation in a fixed cell (8 atoms, 121 k-points, cell with vacuum, 4 steps): 43 s on 4 vCPUs (Intel Xeon Platinum 8488C).", "r²SCAN single point, 3 runs (cell with vacuum): from 13 s (16 atoms, 121 k-points) to 50 s (32 atoms, 77 k-points) on 16 vCPUs, summing to 82 s.", "r²SCAN single point, 5 runs: from 8 s (2 atoms, 4,864 k-points) to 86 s (4 atoms, 2,464 k-points) on 4 vCPUs, summing to 3.4 min.", "Together these used 81 vCPU-minutes.", "These runs were for 4 cuts of its faces together."]}}